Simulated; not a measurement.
{"formula": "Ag3Au4Ga", "space_group": "I4/mmm", "property": "plasma frequency and Fermi velocity", "method": {"name": "r²SCAN", "program": "The DFT code and BoltzTraP2 26.3.1", "known_error": "In our tests on 28 metals, its plasma frequencies missed the measured ones by 13% in the median and were mostly too high, most of all in the magnets Fe and FeSn, at 1.7 and 2.6 times the measured."}, "notes": ["BoltzTraP2 interpolated the bands from 918 irreducible k-points. The sums over the Fermi surface are at 300 K, without spin–orbit coupling. The plasma frequency is Drude's, unscreened. All electrons are taken to have one mean free path λ, which isn't calculated. Correlations that make electrons heavier are left out."], "structure": {"cell": {"a": 4.14, "c": 16.067}, "sites": [["Ag", "2a", 0, 0, 0], ["Ag", "4e", 0, 0, 0.2483], ["Au", "8g", 0, 0.5, 0.1219], ["Ga", "2b", 0, 0, 0.5]], "relaxed_in": "r²SCAN", "starting_structure": "a calculated one from the Alexandria database"}, "values": {"plasma_frequency_eV": 6.91, "rms_fermi_velocity_1e5_m_per_s": 11.1, "resistivity_times_mean_free_path_1e-16_ohm_m2": 12.0, "lowest_plasma_frequency_eV": 5.87, "highest_plasma_frequency_eV": 7.38, "resistivity_times_mean_free_path_along_best_axis_1e-16_ohm_m2": 10.5, "resistivity_times_mean_free_path_along_worst_axis_1e-16_ohm_m2": 16.8}, "ground_state": {"method": "r²SCAN", "program": "dft", "energy_above_hull_meV_per_atom": 39, "magnetic_order": "none"}, "notes_on_the_results": {"notes": ["The plasma frequency is 7.38 eV in the ab plane and 5.87 along c, with a root mean square of 6.91. On their own k-mesh, these sums have 0.25 states per eV and atom at the Fermi level.", "The resistivity times λ is 10.5 × 10⁻¹⁶ Ω m² in the ab plane and 16.8 along c, with a harmonic mean of 12.0."]}, "run_times": {"this_property": ["r²SCAN single point with band energies, 2 runs (8 atoms, 400 k-points): 13 s (bands at 60 k-points) and 24 s (bands at 157 k-points) on 4 vCPUs (AMD EPYC).", "r²SCAN single point with band energies, 5 runs (8 atoms, 400 k-points): from 15 s (bands at 320 k-points) to 22 s (bands at 918 k-points) on 16 vCPUs (AMD EPYC), summing to 87 s.", "BoltzTraP2, band interpolation and Boltzmann transport, 4 runs (8 atoms, 5 bands): from 10 s (157 irreducible k-points) to 20 s (918 irreducible k-points) on 4 vCPUs (AMD EPYC), summing to 56 s.", "Together these used 29 vCPU-minutes."]}}